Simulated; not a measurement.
{"formula": "Sr2Pd5In4", "space_group": "Fmmm", "property": "optical response and colour of a metal", "method": {"name": "r²SCAN", "program": "dft", "known_error": "In our tests on 21 metals, its reflectance near 633 nm missed the measured one by 4 percentage points in the median, but by 19 to 28 in copper, TiN and AuAl₂, and in an earlier test by 38 in VN."}, "notes": ["The spectrum is that of independent particles, without local fields or spin–orbit coupling. The free electrons' damping isn't calculated, but taken as 0.1 eV. The transitions between bands are smeared by 0.1 eV, and their lifetimes, which would smooth peaks and dips, are left out.", "A reflectance is a flat surface's at normal incidence, and the colour is that of its mirror reflection in daylight. They and ε are means over polarisations. The film is free-standing and has that mean ε, and the sunlight is AM1.5G. The sphere is far smaller than the wavelength, and a value for a range is a mean over photon energy.", "The lowest plasmon is taken as the first energy at which ε₁ rises through zero with an ε₂ under 2, or under 5 if that zero is sharp. The strongest peak of energy loss can lie far higher. Over 8 eV ε₁ often grazes zero, so the plasmon can be many eV wide, and another zero could have counted. Its energy hasn't been tested against measurement."], "structure": {"cell": {"a": 6, "b": 10.127, "c": 16.483}, "sites": [["Sr", "8i", 0, 0, 0.3722], ["Pd", "4a", 0, 0, 0], ["Pd", "8e", 0.25, 0.25, 0], ["Pd", "8f", 0.25, 0.25, 0.25], ["In", "16m", 0, 0.1612, 0.1283]], "relaxed_in": "r²SCAN", "starting_structure": "a calculated one from the Alexandria database"}, "values": {"unscreened_plasma_energy_of_free_electrons_eV": 3.39, "least_unscreened_plasma_energy_over_polarisations_eV": 2.8, "polarisation_of_plasmon_and_onset": "along c", "lowest_plasmon_eV": 9.03, "interband_onset_eV": null, "reflectance_percent": {"450 nm": 49, "550 nm": 58, "633 nm": 63, "650 nm": 63}, "permittivity_at_633_nm": {"ε1": -7.2, "ε2": 12}, "interband_ε2": {"0.5 eV": 68, "0.75 eV": 73, "1 eV": 37, "1.25 eV": 22, "1.5 eV": 15, "2 eV": 11, "3 eV": 7.2, "5 eV": 4.6}, "plasmonic_quality_−ε1/ε2_at_633_nm": 0.61, "colour_CIELAB": {"L*": 81, "a*": 0, "b*": 9, "C*": 9}, "sunlight_absorbed_by_an_opaque_piece_percent": 38, "daylight_through_a_10_nm_film_percent": 40, "width_of_hyperbolic_range_eV": 0.0, "absorption_of_a_small_sphere_in_water_um2_per_um3": {"400 to 700 nm": 26, "700 to 1350 nm": 5.6}, "mean_interband_ε2_from_800_to_2500_nm": 42}, "ground_state": {"method": "r²SCAN", "program": "dft", "energy_above_hull_meV_per_atom": 62, "magnetic_order": "none"}, "notes_on_the_results": {"notes": ["The free electrons' plasma energy is 3.39 eV (2.8 along a, 2.9 along b and 4.3 along c). The plasmon is given for light polarised along c, where the crystal conducts best. With the transitions between bands, the lowest plasmon lies at 9.03 eV, where that polarisation's ε₁ rises through zero and ε₂, with the free electrons' part, is 1.9.", "For light polarised along c, the ε₂ of the transitions between bands is already over 1 at 0.3 eV, the lowest energy that is looked at, so no onset is given. A clear window, in which it stays under 1 just above the plasmon, is looked for only where the plasmon lies under 5 eV.", "At 633 nm, by axis, ε is −1.0 + 16i along a, −2.9 + 13i along b and −18 + 6.8i along c. Depending on the polarisation, it reflects 52% along a, 51% along b and 85% along c, a contrast of 34 points.", "The absorption of a small sphere of it in water has no strong, clear peak between 0.5 and 5 eV, but rises to 88 μm² per μm³ by 5 eV. The sphere's plasmon needs ε₁ near −3.5 and a small ε₂.", "From 2.58 eV to 4.15 eV, ε₁ is negative for one polarisation and positive for another, and that is the widest of several such stretches. But to count as hyperbolic it has to be larger in size than ε₂ in both, and no such range is 0.05 eV wide. Within that stretch it comes nearest at 3.24 eV, where ε is −0.30 + 9.3i along a, 1.1 + 7.7i along b and −2.7 + 4.9i along c."]}, "run_times": {"this_property": ["r²SCAN single point with independent-particle optics (11 atoms, 240 k-points, 120-point k-mesh for the optics, 188 bands, k·p interpolation between the k-points): 2.8 min on 4 vCPUs (AMD EPYC)."]}}